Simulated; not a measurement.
{"formula": "Na4AgAuAs2", "space_group": "C2/m", "property": "spin–orbit splittings at the band edges", "method": {"name": "r²SCAN with spin–orbit coupling", "program": "dft", "known_error": "In our tests on 11 semiconductors with no atom heavier than tellurium, r²SCAN's split-off energies were typically 5% under the measured ones (in Carrier and Wei, arXiv:cond-mat/0403409), while its gaps are usually too narrow, and its spin splittings have had only one test against measurement (Sakano et al., arXiv:1205.3005)."}, "notes": ["The bands, and so the gap, were made self-consistent with spin–orbit coupling, with no atom moved.", "The crystal has an inversion, which with time reversal keeps every level twofold, so no band's spins are split.", "Coordinates of k are in the reciprocal axes of the conventional cell.", "The remaining notes are on the crystal's structure and ground state.", "With spin–orbit coupling a gap in r²SCAN is usually too narrow, so it needn't be nearer the real one than the gap without."], "values": {"r²SCAN_gap_without_the_coupling_eV": 0.82, "r²SCAN_gap_with_the_coupling_eV": 0.71, "valence_top_at": "near k = (0.55, 0, 0.01)", "conduction_bottom_at": "Γ", "valence_spin_splitting_meV": 0, "valence_spin_splitting_coefficient_α_eV_Å": 0, "conduction_spin_splitting_meV": 0, "conduction_spin_splitting_coefficient_α_eV_Å": 0}, "structure": {"cell": {"a": 7.264, "b": 8.777, "c": 5.657, "beta": 91.06}, "sites": [["Na", "8j", 0.1487, 0.3221, 0.7447], ["Ag", "2a", 0, 0, 0], ["Au", "2c", 0, 0, 0.5], ["As", "4i", 0.2883, 0, 0.7518]], "relaxed_in": "r²SCAN", "starting_structure": "a calculated one from the Open Quantum Materials Database"}, "ground_state": {"method": "r²SCAN", "program": "dft", "energy_above_hull_meV_per_atom": 0, "magnetic_order": "none"}, "notes_on_the_results": {"notes": ["Without the coupling, neither edge is a threefold level that lies clear of the other bands, so no split-off energy is given.", "The remaining notes are on the crystal's structure and ground state.", "At its size, the gap in r²SCAN is typically 20 to 40% too narrow, by our tests, and can be under half the real one."]}, "run_times": {"this_property": ["r²SCAN+SOC single point with band energies (8 atoms, 96 k-points, with a search for the band edges over many further k-points): 13 s on 16 vCPUs (AMD EPYC)."]}}